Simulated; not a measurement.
{"formula": "HgCd2Te2Se", "space_group": "Cmc2_1", "property": "point defect", "of": {"defect": "Hg on Cd's site"}, "method": {"name": "HSE06 supercell at one k-point, with the atoms held where r²SCAN+rVV10 left them after a search in PBEsol, and corrected for its size", "program": "VASP 6.6.1, with our DFT code for the band gap and the permittivities, and pydefect 0.10.1 for the correction"}, "notes": ["Charges from +2 to −2 were calculated, in a supercell of 48 atoms whose images lie 10.8 Å apart. There, at one mean-value k-point, away from Γ, VASP relaxed 17 defect structures with PBEsol, and then, with r²SCAN+rVV10, the best at each charge that the defect held. A relaxation stops, often at its first step in the second functional, once it is predicted to gain under 4 meV more in the first or 8 meV in the second, and that gain is counted. One that runs out of steps may have up to 50 meV left. The size correction (after Kumagai and Oba) uses a static permittivity of 12.6 to 13.7 by axis.", "An electron that might trap itself beside it wasn't sought. Only the nearest neighbours are listed, so longer bonds may be left out.", "The remaining notes are on the crystal's structure and ground state.", "Without spin–orbit coupling, a narrow gap in r²SCAN+rVV10 of a compound of Sb, Te, Hg or Tl can be too wide as well as too narrow.", "With spin–orbit coupling a gap in r²SCAN+rVV10 is usually too narrow, so it needn't be nearer the real one than the gap without."], "values": {"host_band_gap_eV": 1.01, "stable_charges": [0], "transition_levels": []}, "structure": {"cell": {"a": 13.528, "b": 7.801, "c": 7.404}, "sites": [["Hg", "4a", 0, 0.1631, 0], ["Cd", "8b", 0.158, 0.3232, 0.4751], ["Te", "8b", 0.1656, 0.3336, 0.8561], ["Se", "4a", 0, 0.1575, 0.361]], "relaxed_in": "r²SCAN+rVV10", "starting_structure": "a calculated one from the Alexandria database"}, "ground_state": {"method": "r²SCAN+rVV10", "program": "our DFT code", "energy_above_hull_meV_per_atom": 35, "magnetic_order": "none"}, "notes_on_the_results": {"notes": ["VASP then ran HSE06 on one of the defect's structures and on the perfect cell, with the atoms held. Those are the states that were stable in r²SCAN or might become so, and the hybrid hasn't tested any other charge. The valence-band top is the perfect cell's highest level, moved by r²SCAN's step from its k-point to the true top, and the gap of 1.0 eV is HSE06's by our DFT code. These values leave out spin–orbit coupling, which narrows the ground state's gap by 0.19 eV.", "The defect is neutral at every Fermi level, with no level found in the gap. No positive state was found to be stable in the gap. No negative state was found to be stable in the gap.", "Counting from the valence-band top, the study from r²SCAN+rVV10's energies, in the same gap, has no level in the gap.", "At a charge of 0, it has 1 Se at 2.66 Å and 3 Te at 2.83 Å, where Cd had 1 Se at 2.64 Å and 3 Te at 2.82 Å."], "on_the_method": {"known_error": "This sort of defect wasn't checked systematically, but donors' levels deeper than 0.1 eV were 0.3 eV from measured ones on average, and anion vacancies' 0.5 eV."}}, "run_times": {"this_property": ["Our DFT code, r²SCAN single point, 2 runs (12 atoms): 14 s (3×3×3 k-mesh) and 35 s (5×5×5 k-mesh) on 4 vCPUs (AMD EPYC).", "Our DFT code, r²SCAN single point with band energies (12 atoms, 72 k-points, bands at 76 k-points): 23 s on 16 vCPUs (AMD EPYC).", "Our DFT code, r²SCAN single point with band energies (12 atoms, 72 k-points, bands at 4 k-points): 23 s on 4 vCPUs (AMD EPYC).", "Our DFT code, HSE06 single point (12 atoms, 36 k-points): 2.3 min on 16 vCPUs (AMD EPYC).", "Our DFT code, r²SCAN single point with band energies (12 atoms, 60 k-points, bands at 4 k-points): 24 s on 4 vCPUs (AMD EPYC).", "Our DFT code, r²SCAN DFPT Γ-point phonons, permittivity and Born charges with their ground state (12 atoms, 5×5×5 k-mesh, further k-points of its own for the field's response): 3.7 min on 16 vCPUs (AMD EPYC).", "pydefect, finite-size charge corrections, 14 runs: 2 to 3 s each on 4 vCPUs (AMD EPYC), summing to 30 s.", "Its runs, timed or not, include those on the perfect crystal, and the semilocal search for the defect's structures."]}}